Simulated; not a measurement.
{"formula": "Mg3ZrAu2", "space_group": "Pmc2_1", "property": "relaxed structure and formation energy", "method": {"name": "r²SCAN", "program": "our DFT code", "known_error": "On alloys and other crystals with few anions or none in our tests, it missed measured formation enthalpies by 0.05 eV per atom and volumes by 1.5% on average. Its competing phases and elements may have used any of our builds. Put on one zero, their energies agreed within 0.13 meV per atom in nine of ten, but about one magnetic run in fifty ended in another state."}, "notes": ["DFT took every step of the relaxation. No distortion of lower symmetry was looked for, except any that an order of spins or orbitals brings, so the crystal may be unstable against one.", "The values with spin–orbit coupling rest on a further run, with no atom moved. All the others leave it out. In our tests on six compounds, our DFT code and VASP differed by 0.01 eV per atom on average in the coupling's effect on the formation energy.", "The hull is built from a list of measured and predicted phases of these elements, in the same method. Most of those were relaxed by a learned potential and then loosely by DFT, which in a few left the potential's cell as it was.", "In our tests the cohesive energies of 22 transition metals missed by 0.4 eV per atom on average, and a compound carries its elements' errors in proportion.", "The states at the Fermi level are averaged over about 0.1 eV.", "A label such as Mg1 counts that element's sites, in the structure's order.", "The formation energy is relative to hcp Mg, ω-Zr (lower in r²SCAN than its usual form) and fcc Au.", "Our list of phases has no other structure of this formula, so none was compared."], "caution": "Some of these results are doubtful; see the notes after them.", "structure": {"cell": {"a": 4.61, "b": 8.464, "c": 5.918}, "sites": [["Mg", "2a", 0, 0.0463, 0], ["Mg", "2a", 0, 0.309, 0.3456], ["Mg", "2b", 0.5, 0.1724, 0.7182], ["Zr", "2b", 0.5, 0.4744, 0.0546], ["Au", "2a", 0, 0.3582, 0.8049], ["Au", "2b", 0.5, 0.1508, 0.2545]], "relaxed_in": "r²SCAN", "before_relaxation": {"source": "a calculated one from the Alexandria database", "space_group": "Pmc2_1", "cell": {"a": 4.663, "b": 8.529, "c": 5.889}, "sites": [["Mg", "2a", 0, 0.0346, 0], ["Mg", "2a", 0, 0.3142, 0.325], ["Mg", "2b", 0.5, 0.1701, 0.7279], ["Zr", "2b", 0.5, 0.4837, 0.0448], ["Au", "2a", 0, 0.3518, 0.7991], ["Au", "2b", 0.5, 0.1535, 0.2532]]}}, "values": {"formation_energy_eV_per_atom": -0.472, "energy_above_hull_meV_per_atom": 39, "cohesive_energy_eV_per_atom": 3.42, "band_gap_eV": 0.0, "states_at_fermi_level_per_eV_per_atom": 0.51, "unenhanced_sommerfeld_coefficient_mJ_per_K2_per_mol_of_atoms": 1.19, "density_g_per_cm3": 8.03, "volume_Å3_per_atom": 19.24, "magnetic_order": "none", "formation_energy_with_spin_orbit_eV_per_atom": -0.495, "band_gap_with_spin_orbit_eV": 0.0, "states_at_fermi_level_with_spin_orbit_per_eV_per_atom": 0.5, "dimensions_of_bonding": 3, "is_polar": true, "nearest_neighbours_Å": {"Mg–Au": 2.72, "Zr–Au": 2.91}, "neighbours": {"Mg1": "5 Au (1 at 2.88, 2 at 2.89 and 2 at 3.20 Å) and 8 Mg at 3.02 to 3.23 Å", "Mg2": "5 Au (4 at 2.72 to 2.83 and 1 at 3.23 Å), 2 Mg at 3.02 and 3.14 Å and 4 Zr (2 at 3.19 and 2 at 3.20 Å)", "Mg3": "5 Au (4 at 2.74 to 2.84 and 1 at 3.18 Å), 4 Mg (2 at 3.04 and 2 at 3.23 Å) and 2 Zr at 3.14 and 3.24 Å", "Zr": "5 Au (2 at 2.91, 1 at 2.98 and 2 at 3.08 Å), 2 Zr at 2.99 Å and 6 Mg at 3.14 to 3.24 Å", "Au1": "6 Mg at 2.75 to 3.23 Å and 4 Zr (2 at 2.91 and 2 at 3.08 Å)", "Au2": "9 Mg at 2.72 to 3.20 Å and 1 Zr at 2.98 Å"}, "shortest_distances_of_other_pairs_Å": {"Au–Au": 3.81}, "lowest_mixture_of_other_formulas": [{"formula": "MgZrAu", "space_group": "P6_3/mmc", "share_of_atoms": 0.5, "formation_energy_eV_per_atom": -0.51, "structure_is_by_analogy": true}, {"formula": "Mg2Au", "space_group": "Pnma", "share_of_atoms": 0.5, "formation_energy_eV_per_atom": -0.512}], "energy_above_that_mixture_meV_per_atom": 39, "lower_form_from_a_second_start": {"space_group": "Pmc2_1", "cell": {"a": 4.436, "b": 8.272, "c": 6.449}, "sites": [["Mg", "2a", 0, 0.0758, 0], ["Mg", "2a", 0, 0.3017, 0.3841], ["Mg", "2b", 0.5, 0.1869, 0.6872], ["Zr", "2b", 0.5, 0.4339, 0.0609], ["Au", "2a", 0, 0.3787, 0.7966], ["Au", "2b", 0.5, 0.1317, 0.2744]]}}, "notes_on_the_results": {"notes": ["Started from a learned potential's guess instead, DFT relaxes the crystal into another form, with space group Pmc2_1 and 19.72 Å³ per atom, which is 9 meV per atom lower, and which the energy above the hull doesn't count.", "Neighbours in that form: Mg1 has 5 Au (1 at 2.83, 2 at 2.87 and 2 at 3.16 Å) and 8 Mg at 3.10 to 3.46 Å. Mg2 has 4 Au (1 at 2.70, 2 at 2.72 and 1 at 2.73 Å), 4 Mg (1 at 3.10, 2 at 3.11 and 1 at 3.21 Å) and 4 Zr (2 at 3.23 and 2 at 3.32 Å) [distorted cuboctahedron]. Mg3 has 4 Au (2 at 2.70 and 2 at 2.82 Å), 6 Mg (2 at 3.11, 2 at 3.14 and 2 at 3.33 Å) and 2 Zr at 3.16 and 3.24 Å. Zr has 5 Au (2 at 2.83, 1 at 2.85 and 2 at 3.10 Å), 6 Mg at 3.16 to 3.32 Å and 2 Zr at 3.40 Å. Au1 has 5 Mg at 2.70 to 2.83 Å and 4 Zr (2 at 2.83 and 2 at 3.10 Å). Au2 has 8 Mg at 2.70 to 3.16 Å and 1 Zr at 2.85 Å. The shortest Au–Au distance is 3.80 Å.", "The other values and the later notes are of the crystal, and not of that form.", "No lower state came from starting with parallel or opposed spins."]}, "run_times": {"relaxation_and_ground_state": ["The learned potential PET-MAD, first guess at the structure, which DFT may not use (12 atoms): 12 s on 4 vCPUs (AMD EPYC).", "Our DFT code, r²SCAN single point, 15 runs (12 atoms): from 18 s (160 k-points, light settings) to 49 s (360 k-points) on 4 vCPUs (AMD EPYC), summing to 7.7 min.", "Our DFT code, r²SCAN single point, 10 runs (spin-polarised, light settings): from 14 s (12 atoms, 144 k-points) to 43 s (24 atoms, 72 k-points) on 16 vCPUs (AMD EPYC), summing to 4.5 min.", "Our DFT code, r²SCAN relaxation, 2 runs (12 atoms, 6 steps): 20 s (180 k-points) and 21 s (168 k-points) on 16 vCPUs (AMD EPYC).", "Our DFT code, r²SCAN relaxation (12 atoms, 72 k-points, 4 steps): 20 s on 4 vCPUs (AMD EPYC).", "Our DFT code, r²SCAN single point with band energies (12 atoms, 210 k-points, bands at 198 k-points): 28 s on 16 vCPUs (AMD EPYC).", "Our DFT code, r²SCAN single point with density of states (12 atoms, 108 k-points, 864-point k-mesh for the density of states): 20 s on 16 vCPUs (AMD EPYC).", "Our DFT code, r²SCAN+SOC single point with density of states (12 atoms, 108 k-points, 864-point k-mesh for the density of states): 58 s on 16 vCPUs (AMD EPYC).", "Together these used 2.4 vCPU-hours."]}}